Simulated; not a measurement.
{"formula": "Cd2ZnO3", "space_group": "Imm2", "property": "lattice thermal conductivity", "of": {"temperature_K": 300}, "method": {"name": "the phonons' Boltzmann equation with three-phonon, four-phonon and isotope scattering, and wave-like tunnelling between branches, on forces from r²SCAN", "program": "The DFT code, phono3py 4.13 and FourPhonon 1.3, with our own scripts for the force constants", "known_error": "In our test of r²SCAN near 300 K on 44 crystals that are bonded in three dimensions, it lay typically 13% above single crystals' measured values and 50% above polycrystals', and one in ten was off by a factor of 2."}, "notes": ["Cd and Zn are ordered here on sites with like surroundings, over which a real sample may mix them at random. The conductivity is the ordered model's. Scattering by disorder is left out, so the disordered alloy's may be several times lower, above all where it mixes unlike masses.", "The conductivity is a mean over directions, for the perfect lattice as it is at 0 K, whether or not that survives to this temperature.", "The force constants were fitted to the forces in 244 randomly displaced supercells, without the long-range forces of Born charges, for which the crystal's gap in r²SCAN is too narrow.", "The strongest bonds set the cubic forces' share, which says little of a loosely held atom.", "The carriers' medians are weighted by the heat that each mode carries, and that of the free path needn't be the product of the other two. These medians follow whichever modes still carry the heat, so more scattering can raise them.", "Branches are counted from the lowest at each wavevector.", "The phonons' mesh has 2,210 wavevectors, and a listed mode's share of the heat is that of all its equivalent wavevectors together. The modes nearest Γ also stand for the longer waves that the mesh misses, so their shares, and those of the lowest frequencies, depend on the mesh. The four-phonon rates are sampled at random, so the lifetime and share of a mode that is scattered mostly that way can be far off.", "Tunnelling between branches is in the conductivity, and is left out of the shares of the heat and of the medians.", "The grains' walls are taken to scatter every phonon. The values by axis within one grain have the bulk crystal's tunnelling.", "Wavevectors q are in the reciprocal axes of the conventional cell. After ≡ comes the shortest equivalent one.", "The remaining notes are on the crystal's structure and ground state.", "The gap of an oxide of Zn, Cd, In or tetravalent Sn in r²SCAN is often half the real one."], "structure": {"cell": {"a": 3.42, "b": 10.414, "c": 4.924}, "sites": [["Cd", "4d", 0, 0.3369, 0], ["Zn", "2a", 0, 0, 0.0044], ["O", "2b", 0, 0.5, 0.7157], ["O", "4d", 0, 0.1548, 0.7773]], "relaxed_in": "r²SCAN", "starting_structure": "a calculated one from the Alexandria database"}, "values": {"conductivity_W_per_m_K": 10, "conductivity_by_axis_W_per_m_K": {"a": 12, "b": 9.0, "c": 9.9}, "isotopically_pure_conductivity_W_per_m_K": 11, "conductivity_in_100_nm_grains_W_per_m_K": 6.9, "conductivity_by_axis_within_one_100_nm_grain_W_per_m_K": {"a": 8.8, "b": 5.7, "c": 6.3}, "frequency_below_which_heat_is_carried_in_100_nm_grains_cm-1": {"50%": 63, "90%": 151}, "percent_of_heat_by_the_lowest_three_branches_in_100_nm_grains": 59, "lattice_thermal_diffusivity_mm2_per_s": 4.4, "isochoric_heat_capacity_MJ_per_m3_K": 2.37, "heat_carriers": {"median_free_path_nm": 37, "median_speed_km_per_s": 2.2, "median_lifetime_ps": 16, "percent_of_heat_capacity_that_carries_half_the_heat": 2.5}, "frequency_below_which_heat_is_carried_cm-1": {"50%": 54, "90%": 128}, "percent_of_heat_by_frequency_cm-1": {"0 to 20": 8, "20 to 40": 25, "40 to 60": 25, "60 to 80": 17, "80 to 100": 8, "100 to 120": 5, "120 to 140": 3, "140 to 160": 3, "160 to 180": 2, "over 180": 4}, "percent_of_heat_by_branch": {"1": 20, "2": 30, "3": 18, "4": 11, "5": 5, "6": 4, "7 to 18": 12}, "modes_that_carry_the_most_heat": [{"branch": 2, "at": "q = (0, 0, 1/13)", "equivalent_wavevectors": 2, "frequency_cm-1": 13, "speed_km_per_s": 2.5, "lifetime_ps": 360, "percent_of_heat": 1.6}, {"branch": 3, "at": "q = (1/17, 1/5, 1/13)", "equivalent_wavevectors": 8, "frequency_cm-1": 47, "speed_km_per_s": 4.5, "lifetime_ps": 29, "percent_of_heat": 1.5}, {"branch": 2, "at": "q = (0, 1/5, 0)", "equivalent_wavevectors": 2, "frequency_cm-1": 15, "speed_km_per_s": 2.5, "lifetime_ps": 250, "percent_of_heat": 1.5}, {"branch": 3, "at": "q = (0, 1/5, 1/13)", "equivalent_wavevectors": 4, "frequency_cm-1": 43, "speed_km_per_s": 5.1, "lifetime_ps": 38, "percent_of_heat": 1.4}, {"branch": 3, "at": "q = (1/17, 0, 1/13)", "equivalent_wavevectors": 4, "frequency_cm-1": 38, "speed_km_per_s": 4.7, "lifetime_ps": 48, "percent_of_heat": 1.4}, {"branch": 3, "at": "q = (1/17, 0, 0)", "equivalent_wavevectors": 2, "frequency_cm-1": 29, "speed_km_per_s": 4.7, "lifetime_ps": 77, "percent_of_heat": 1.4}, {"branch": 3, "at": "q = (0, 1/5, 0)", "equivalent_wavevectors": 2, "frequency_cm-1": 31, "speed_km_per_s": 4.7, "lifetime_ps": 67, "percent_of_heat": 1.4}, {"branch": 2, "at": "q = (1/17, 1/5, 1/13)", "equivalent_wavevectors": 8, "frequency_cm-1": 25, "speed_km_per_s": 2.5, "lifetime_ps": 83, "percent_of_heat": 1.4}], "heat_capacity_weighted_anharmonic_linewidth_percent_of_frequency": 1.3, "cubic_forces_at_classical_thermal_displacements_percent_of_harmonic": 24, "four_phonon_percent_of_heat_carrying_phonons_scattering": 15, "tunnelling_percent_of_conductivity": 2}, "ground_state": {"method": "r²SCAN", "program": "dft", "energy_above_hull_meV_per_atom": 77, "magnetic_order": "none"}, "notes_on_the_results": {"notes": ["The conductivity would be 21% higher without four-phonon scattering, and 7% lower in the relaxation-time approximation.", "Our own correction for the longest sound waves, which phono3py's mesh samples poorly, gives 7% of the conductivity.", "By the fitted force constants, the lowest optical mode at Γ is 61 cm⁻¹, moving the atoms mostly along a, with 92% of its kinetic energy on Cd; and the lowest mode of the waves that double the cell, at the zone-boundary point q = (0, 0, 1) ≡ (0, 1, 0), is 37 cm⁻¹, moving the atoms mostly along a, with 58% of its kinetic energy on Cd, 29% on Zn and 14% on O. Under 40 cm⁻¹ the fit can be off by tens of cm⁻¹, and can hide a weak instability.", "A separate calculation of its harmonic spectrum, by frozen waves, found no imaginary mode at its own wavevectors."]}, "run_times": {"this_property": ["Drawing of randomly displaced supercells: 1 s on 4 vCPUs (AMD EPYC).", "r²SCAN single point, 176 runs: from 10 s (24 atoms, 48 k-points) to 96 s (30 atoms, 48 k-points) on 16 vCPUs, summing to 53 min.", "r²SCAN single point, 72 runs (18 atoms): from 15 s (48 k-points) to 31 s (4×4×4 k-mesh) on 4 vCPUs (AMD EPYC), summing to 28 min.", "phono3py and FourPhonon, phonon Boltzmann transport with three-phonon scattering and randomly sampled four-phonon processes, after a fit of force constants to given forces (6 atoms, 2,210 three-phonon q-points): 5.1 min on 16 vCPUs (AMD EPYC).", "Together these used 17 vCPU-hours."]}}